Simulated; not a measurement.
{"material": "amorphous Nb₀.₉Al₀.₁O₂.₄ on GaN", "family": "amorphous insulators on GaN and silicon carbide", "design": {"channel": "GaN", "host": "Nb", "guest": "Al", "share": 0.1, "nitrogen": 0}, "what": "one periodic stack of amorphous Nb₀.₉Al₀.₁O₂.₄ and GaN(0001), with two interfaces", "formula": "Al3Ga120Nb27H18N120O81", "method": "Quenched from the melt with the learned potential PET-MAD, and partly relaxed in r²SCAN with the channel's inner planes held. The barriers use this stack's line-up, HSE06 edges for the channel, and dielectric-dependent PBE0 edges for the vibrating glass. The channel is two mirrored halves, whose backs are capped with hydrogen and face each other across a gap.", "check_against_measurements": {"summary": "Barriers for holes were compared with 18 photoemission values from three groups, mostly of simple oxides on GaN. A change of insulator within one group's values was 0.63 eV off, against 1.03 eV for predicting no change, but among the metal oxides alone it was hardly better than predicting no change. Barriers for electrons failed the same check (1.6 eV off, no better than no change), and oxynitrides, the interface's own dipole and the other properties are unchecked.", "properties": {"barrier for holes": {"bar": "missed, with an error in a change of 0.63 eV, where 0.5 was allowed and predicting no change gives 1.03", "least_change_taken_as_resolved": "0.65 eV"}}, "failed": {"barrier for electrons": "an error in a change of 1.63 eV, against a bar of 0.50 and 1.60 for predicting no change"}}, "known_limit": "Against 12 measured cases on GaN and SiC, ten of this method's conduction edges were within about 0.8 eV, as often high as low. MgO's was about 3 eV too low, and that of an oxide of Al and Ti 1.5 eV too high. So a change in the barrier for electrons between insulators was no better than predicting none.", "caveats": ["By our own rule, a cell is partly crystallised if its cations' strongest Bragg peak is over half a perfect crystal's. Glassy ones have 0.15 to 0.4 of it, and some lie between.", "The hybrid's gaps of these glasses can miss those of real films by about 2 eV either way. Silica's is 9.9 eV against a measured 8.9 (Afanas'ev and Stesmans, 2000), and MgO's barriers on GaN are 2.3 eV for holes and 0.1 for electrons, against a measured 1.2 and 2.8 (Supardan and colleagues, 2019)."], "quench_ps": 13.8, "partly_crystallised": false, "strongest_bragg_peak_of_the_cations": 0.249, "barriers_ev": {"electrons": 1.263, "holes": 0.933}, "r2scan_gap_at_one_k_point_ev": 2.372, "largest_force_left_ev_angstrom": 0.079, "structure_from_learned_potential": {"lattice_angstrom": [[9.567, 5.524, 0.0], [-9.567, 5.524, 0.0], [0.0, 0.0, 53.854]], "sites_fractional": [["Ga", 0.9971, 0.4994, 0.5224], ["Ga", 0.1652, 0.8344, 0.5149], ["Ga", 0.9936, 0.9991, 0.5226], ["Ga", 0.1663, 0.3346, 0.5201], ["Ga", 0.3296, 0.6659, 0.5216], ["Ga", 0.3324, 0.1683, 0.5216], ["Ga", 0.5004, 0.504, 0.5212], ["Ga", 0.6647, 0.8366, 0.5212], ["Ga", 0.501, 1.0, 0.5216], ["Ga", 0.671, 0.3331, 0.5212], ["Ga", 0.8325, 0.6674, 0.5211], ["Ga", 0.839, 0.1725, 0.5191], ["N", 0.1623, 0.6658, 0.509], ["N", 0.3338, 0.0017, 0.5091], ["N", 0.1639, 0.1645, 0.5103], ["N", 0.3336, 0.502, 0.5088], ["N", 0.4951, 0.8317, 0.5096], ["N", 0.5021, 0.3354, 0.5101], ["N", 0.6676, 0.6712, 0.5094], ["N", 0.8317, 0.0008, 0.5084], ["N", 0.6671, 0.1655, 0.5087], ["N", 0.833, 0.5008, 0.5094], ["N", 0.9995, 0.8368, 0.5089], ["N", 0.0038, 0.3397, 0.508], ["Ga", 0.1659, 0.6645, 0.4723], ["Ga", 0.3352, 0.0018, 0.4723], ["Ga", 0.1659, 0.1659, 0.4733], ["Ga", 0.3337, 0.5004, 0.4728], ["Ga", 0.4994, 0.833, 0.4731], ["Ga", 0.5009, 0.3342, 0.4733], ["Ga", 0.6666, 0.6675, 0.4731], ["Ga", 0.8331, 0.9999, 0.4727], ["Ga", 0.6668, 0.1666, 0.4727], ["Ga", 0.8335, 0.4998, 0.4731], ["Ga", 0.9983, 0.8341, 0.4723], ["Ga", 0.0007, 0.3344, 0.4724], ["N", 0.0, 0.5, 0.4609], ["N", 0.1667, 0.8333, 0.4609], ["N", 0.0, 0.0, 0.4609], ["N", 0.1667, 0.3333, 0.4609], ["N", 0.3333, 0.6667, 0.4609], ["N", 0.3333, 0.1667, 0.4609], ["N", 0.5, 0.5, 0.4609], ["N", 0.6667, 0.8333, 0.4609], ["N", 0.5, 0.0, 0.4609], ["N", 0.6667, 0.3333, 0.4609], ["N", 0.8333, 0.6667, 0.4609], ["N", 0.8333, 0.1667, 0.4609], ["Ga", 0.0, 0.5, 0.4245], ["Ga", 0.1667, 0.8333, 0.4245], ["Ga", 0.0, 0.0, 0.4245], ["Ga", 0.1667, 0.3333, 0.4245], ["Ga", 0.3333, 0.6667, 0.4245], ["Ga", 0.3333, 0.1667, 0.4245], ["Ga", 0.5, 0.5, 0.4245], ["Ga", 0.6667, 0.8333, 0.4245], ["Ga", 0.5, 0.0, 0.4245], ["Ga", 0.6667, 0.3333, 0.4245], ["Ga", 0.8333, 0.6667, 0.4245], ["Ga", 0.8333, 0.1667, 0.4245], ["N", 0.1667, 0.6667, 0.4127], ["N", 0.3333, 1.0, 0.4127], ["N", 0.1667, 0.1667, 0.4127], ["N", 0.3333, 0.5, 0.4127], ["N", 0.5, 0.8333, 0.4127], ["N", 0.5, 0.3333, 0.4127], ["N", 0.6667, 0.6667, 0.4127], ["N", 0.8333, 1.0, 0.4127], ["N", 0.6667, 0.1667, 0.4127], ["N", 0.8333, 0.5, 0.4127], ["N", 0.0, 0.8333, 0.4127], ["N", 1.0, 0.3333, 0.4127], ["Ga", 0.1667, 0.6667, 0.3763], ["Ga", 0.3333, 1.0, 0.3763], ["Ga", 0.1667, 0.1667, 0.3763], ["Ga", 0.3333, 0.5, 0.3763], ["Ga", 0.5, 0.8333, 0.3763], ["Ga", 0.5, 0.3333, 0.3763], ["Ga", 0.6667, 0.6667, 0.3763], ["Ga", 0.8333, 1.0, 0.3763], ["Ga", 0.6667, 0.1667, 0.3763], ["Ga", 0.8333, 0.5, 0.3763], ["Ga", 0.0, 0.8333, 0.3763], ["Ga", 1.0, 0.3333, 0.3763], ["N", 0.0, 0.5, 0.3644], ["N", 0.1667, 0.8333, 0.3644], ["N", 0.0, 0.0, 0.3644], ["N", 0.1667, 0.3333, 0.3644], ["N", 0.3333, 0.6667, 0.3644], ["N", 0.3333, 0.1667, 0.3644], ["N", 0.5, 0.5, 0.3644], ["N", 0.6667, 0.8333, 0.3644], ["N", 0.5, 0.0, 0.3644], ["N", 0.6667, 0.3333, 0.3644], ["N", 0.8333, 0.6667, 0.3644], ["N", 0.8333, 0.1667, 0.3644], ["Ga", 0.0, 0.5, 0.3281], ["Ga", 0.1667, 0.8333, 0.3281], ["Ga", 0.0, 0.0, 0.3281], ["Ga", 0.1667, 0.3333, 0.3281], ["Ga", 0.3333, 0.6667, 0.3281], ["Ga", 0.3333, 0.1667, 0.3281], ["Ga", 0.5, 0.5, 0.3281], ["Ga", 0.6667, 0.8333, 0.3281], ["Ga", 0.5, 0.0, 0.3281], ["Ga", 0.6667, 0.3333, 0.3281], ["Ga", 0.8333, 0.6667, 0.3281], ["Ga", 0.8333, 0.1667, 0.3281], ["N", 0.1667, 0.6667, 0.3162], ["N", 0.3333, 1.0, 0.3162], ["N", 0.1667, 0.1667, 0.3162], ["N", 0.3333, 0.5, 0.3162], ["N", 0.5, 0.8333, 0.3162], ["N", 0.5, 0.3333, 0.3162], ["N", 0.6667, 0.6667, 0.3162], ["N", 0.8333, 1.0, 0.3162], ["N", 0.6667, 0.1667, 0.3162], ["N", 0.8333, 0.5, 0.3162], ["N", 0.0, 0.8333, 0.3162], ["N", 1.0, 0.3333, 0.3162], ["H", 0.3333, 1.0, 0.2973], ["H", 0.1667, 0.1667, 0.2973], ["H", 0.3333, 0.5, 0.2973], ["H", 0.5, 0.8333, 0.2973], ["H", 0.6667, 0.6667, 0.2973], ["H", 0.6667, 0.1667, 0.2973], ["H", 0.8333, 0.5, 0.2973], ["H", 0.0, 0.8333, 0.2973], ["H", 1.0, 0.3333, 0.2973], ["Ga", 0.0008, 0.5015, 0.9997], ["Ga", 0.1638, 0.8301, 0.0014], ["Ga", 0.0075, 0.0043, 0.9991], ["Ga", 0.1723, 0.3336, 0.9991], ["Ga", 0.3274, 0.6579, 0.002], ["Ga", 0.3383, 0.164, 0.9982], ["Ga", 0.4988, 0.4991, 0.0013], ["Ga", 0.6722, 0.8306, 0.0027], ["Ga", 0.5036, 0.9948, 0.9996], ["Ga", 0.666, 0.3286, 0.9986], ["Ga", 0.8315, 0.664, 0.0009], ["Ga", 0.8372, 0.1689, 0.0007], ["N", 0.1638, 0.6652, 0.013], ["N", 0.3356, 0.9969, 0.0108], ["N", 0.1739, 0.1674, 0.0117], ["N", 0.3328, 0.4954, 0.0135], ["N", 0.4992, 0.8269, 0.0119], ["N", 0.5015, 0.3306, 0.0109], ["N", 0.6675, 0.6632, 0.0136], ["N", 0.8399, 0.0034, 0.0116], ["N", 0.6673, 0.1637, 0.0119], ["N", 0.8307, 0.4956, 0.0118], ["N", 0.9976, 0.8347, 0.0121], ["N", 0.0062, 0.3365, 0.0113], ["Ga", 0.1657, 0.6661, 0.0487], ["Ga", 0.3339, 0.0002, 0.0477], ["Ga", 0.1682, 0.1673, 0.0478], ["Ga", 0.333, 0.4987, 0.0489], ["Ga", 0.4995, 0.8326, 0.0483], ["Ga", 0.5003, 0.3326, 0.0476], ["Ga", 0.6668, 0.6657, 0.049], ["Ga", 0.8354, 0.0013, 0.0482], ["Ga", 0.6668, 0.1667, 0.0481], ["Ga", 0.8326, 0.4989, 0.048], ["Ga", 0.9992, 0.834, 0.0482], ["Ga", 0.0019, 0.3345, 0.0478], ["N", 0.0, 0.5, 0.0601], ["N", 0.1667, 0.8333, 0.0601], ["N", 0.0, 0.0, 0.0601], ["N", 0.1667, 0.3333, 0.0601], ["N", 0.3333, 0.6667, 0.0601], ["N", 0.3333, 0.1667, 0.0601], ["N", 0.5, 0.5, 0.0601], ["N", 0.6667, 0.8333, 0.0601], ["N", 0.5, 0.0, 0.0601], ["N", 0.6667, 0.3333, 0.0601], ["N", 0.8333, 0.6667, 0.0601], ["N", 0.8333, 0.1667, 0.0601], ["Ga", 0.0, 0.5, 0.0965], ["Ga", 0.1667, 0.8333, 0.0965], ["Ga", 0.0, 0.0, 0.0965], ["Ga", 0.1667, 0.3333, 0.0965], ["Ga", 0.3333, 0.6667, 0.0965], ["Ga", 0.3333, 0.1667, 0.0965], ["Ga", 0.5, 0.5, 0.0965], ["Ga", 0.6667, 0.8333, 0.0965], ["Ga", 0.5, 0.0, 0.0965], ["Ga", 0.6667, 0.3333, 0.0965], ["Ga", 0.8333, 0.6667, 0.0965], ["Ga", 0.8333, 0.1667, 0.0965], ["N", 0.1667, 0.6667, 0.1083], ["N", 0.3333, 1.0, 0.1083], ["N", 0.1667, 0.1667, 0.1083], ["N", 0.3333, 0.5, 0.1083], ["N", 0.5, 0.8333, 0.1083], ["N", 0.5, 0.3333, 0.1083], ["N", 0.6667, 0.6667, 0.1083], ["N", 0.8333, 1.0, 0.1083], ["N", 0.6667, 0.1667, 0.1083], ["N", 0.8333, 0.5, 0.1083], ["N", 0.0, 0.8333, 0.1083], ["N", 1.0, 0.3333, 0.1083], ["Ga", 0.1667, 0.6667, 0.1447], ["Ga", 0.3333, 1.0, 0.1447], ["Ga", 0.1667, 0.1667, 0.1447], ["Ga", 0.3333, 0.5, 0.1447], ["Ga", 0.5, 0.8333, 0.1447], ["Ga", 0.5, 0.3333, 0.1447], ["Ga", 0.6667, 0.6667, 0.1447], ["Ga", 0.8333, 1.0, 0.1447], ["Ga", 0.6667, 0.1667, 0.1447], ["Ga", 0.8333, 0.5, 0.1447], ["Ga", 0.0, 0.8333, 0.1447], ["Ga", 1.0, 0.3333, 0.1447], ["N", 0.0, 0.5, 0.1566], ["N", 0.1667, 0.8333, 0.1566], ["N", 0.0, 0.0, 0.1566], ["N", 0.1667, 0.3333, 0.1566], ["N", 0.3333, 0.6667, 0.1566], ["N", 0.3333, 0.1667, 0.1566], ["N", 0.5, 0.5, 0.1566], ["N", 0.6667, 0.8333, 0.1566], ["N", 0.5, 0.0, 0.1566], ["N", 0.6667, 0.3333, 0.1566], ["N", 0.8333, 0.6667, 0.1566], ["N", 0.8333, 0.1667, 0.1566], ["Ga", 0.0, 0.5, 0.1929], ["Ga", 0.1667, 0.8333, 0.1929], ["Ga", 0.0, 0.0, 0.1929], ["Ga", 0.1667, 0.3333, 0.1929], ["Ga", 0.3333, 0.6667, 0.1929], ["Ga", 0.3333, 0.1667, 0.1929], ["Ga", 0.5, 0.5, 0.1929], ["Ga", 0.6667, 0.8333, 0.1929], ["Ga", 0.5, 0.0, 0.1929], ["Ga", 0.6667, 0.3333, 0.1929], ["Ga", 0.8333, 0.6667, 0.1929], ["Ga", 0.8333, 0.1667, 0.1929], ["N", 0.1667, 0.6667, 0.2048], ["N", 0.3333, 1.0, 0.2048], ["N", 0.1667, 0.1667, 0.2048], ["N", 0.3333, 0.5, 0.2048], ["N", 0.5, 0.8333, 0.2048], ["N", 0.5, 0.3333, 0.2048], ["N", 0.6667, 0.6667, 0.2048], ["N", 0.8333, 1.0, 0.2048], ["N", 0.6667, 0.1667, 0.2048], ["N", 0.8333, 0.5, 0.2048], ["N", 0.0, 0.8333, 0.2048], ["N", 1.0, 0.3333, 0.2048], ["H", 0.3333, 1.0, 0.2237], ["H", 0.1667, 0.1667, 0.2237], ["H", 0.3333, 0.5, 0.2237], ["H", 0.5, 0.8333, 0.2237], ["H", 0.6667, 0.6667, 0.2237], ["H", 0.6667, 0.1667, 0.2237], ["H", 0.8333, 0.5, 0.2237], ["H", 0.0, 0.8333, 0.2237], ["H", 1.0, 0.3333, 0.2237], ["O", 0.8589, 0.5031, 0.9218], ["O", 0.6004, 0.0761, 0.8696], ["O", 0.2822, 0.6484, 0.5547], ["O", 0.9469, 0.9727, 0.5558], ["Nb", 0.3325, 0.5327, 0.9445], ["O", 0.8598, 0.6846, 0.5541], ["O", 0.8531, 0.9559, 0.5981], ["O", 0.519, 0.3716, 0.7069], ["Nb", 0.0035, 0.2504, 0.8959], ["Nb", 0.1887, 0.4878, 0.5743], ["Nb", 0.6086, 0.9634, 0.8975], ["O", 0.6957, 0.9681, 0.9267], ["O", 0.7006, 0.3966, 0.6531], ["Al", 0.5874, 0.8814, 0.9514], ["Nb", 0.7853, 0.6455, 0.8214], ["O", 0.1245, 0.3139, 0.8674], ["O", 0.5375, 0.3667, 0.5861], ["O", 0.6459, 0.5897, 0.9243], ["O", 0.5193, 0.4631, 0.6252], ["O", 0.412, 0.5509, 0.8328], ["O", 0.8828, 0.1923, 0.5526], ["O", 0.2645, 0.5958, 0.9702], ["O", 0.6042, 0.5132, 0.8096], ["O", 0.2441, 0.5641, 0.9174], ["Nb", 0.5615, 0.4152, 0.7413], ["O", 0.4626, 0.9832, 0.9184], ["O", 0.8335, 0.0997, 0.8879], ["O", 0.6933, 0.2078, 0.9233], ["O", 0.9457, 0.804, 0.9272], ["O", 0.11, 0.7902, 0.9688], ["O", 0.8067, 0.6547, 0.9665], ["O", 0.0824, 0.1808, 0.9173], ["Nb", 0.853, 0.3391, 0.5817], ["O", 0.1798, 0.3518, 0.5544], ["O", 0.4917, 0.1466, 0.6059], ["O", 0.4631, 0.5219, 0.8823], ["O", 0.5011, 0.5335, 0.9682], ["O", 0.659, 0.4242, 0.8831], ["O", 0.6884, 0.5951, 0.7471], ["Nb", 0.2275, 0.6834, 0.8918], ["O", 0.8482, 0.0512, 0.8417], ["O", 0.994, 0.478, 0.5564], ["Nb", 0.5093, 0.1418, 0.9378], ["Nb", 0.501, 0.7088, 0.8572], ["O", 0.685, 0.7059, 0.8462], ["O", 0.2332, 0.3455, 0.8123], ["O", 0.3513, 0.378, 0.9274], ["O", 0.6926, 0.6793, 0.5944], ["O", 0.8593, 0.325, 0.8715], ["O", 0.9146, 0.6884, 0.8825], ["O", 0.6608, 0.876, 0.5549], ["O", 0.5042, 0.5325, 0.5546], ["O", 0.0615, 0.4541, 0.8271], ["O", 0.3569, 0.1564, 0.9626], ["Nb", 0.8854, 0.8057, 0.5809], ["O", 0.6917, 0.8289, 0.9686], ["O", 0.7677, 0.3938, 0.6042], ["O", 0.4438, 0.7899, 0.889], ["Nb", 0.4214, 0.4694, 0.7967], ["O", 0.8566, 0.206, 0.9668], ["Al", 0.8998, 0.4295, 0.8165], ["Nb", 0.5258, 0.4464, 0.9043], ["O", 0.4755, 0.2472, 0.9165], ["O", 0.343, 0.5261, 0.5953], ["O", 0.4472, 0.2191, 0.651], ["O", 0.6572, 0.2923, 0.964], ["O", 0.3504, 0.1633, 0.5555], ["O", 0.4978, 0.022, 0.5553], ["Nb", 0.5762, 0.3334, 0.6245], ["O", 0.9057, 0.4733, 0.786], ["O", 0.2087, 0.3322, 0.965], ["O", 0.4923, 0.709, 0.9393], ["O", 0.1238, 0.727, 0.9206], ["O", 0.9257, 0.8388, 0.8329], ["Nb", 0.8468, 0.8974, 0.857], ["O", 0.0676, 0.0532, 0.9655], ["O", 0.0184, 0.8079, 0.5974], ["O", 0.9545, 0.4999, 0.9656], ["Nb", 0.7662, 0.1658, 0.852], ["O", 0.8506, 0.5335, 0.8355], ["Nb", 0.7954, 0.0252, 0.5731], ["O", 0.4248, 0.3632, 0.767], ["Nb", 0.519, 0.5274, 0.5891], ["O", 0.6893, 0.3678, 0.7512], ["O", 0.0549, 0.5489, 0.8817], ["O", 0.6767, 0.8462, 0.8791], ["Nb", 0.2058, 0.4379, 0.8395], ["O", 0.529, 0.8434, 0.8377], ["Nb", 0.2025, 0.1738, 0.9438], ["Nb", 0.8553, 0.5055, 0.8861], ["O", 0.2131, 0.8455, 0.8812], ["O", 0.7683, 0.2551, 0.8234], ["Nb", 0.9814, 0.6811, 0.9454], ["O", 0.029, 0.3951, 0.597], ["O", 0.6877, 0.3062, 0.5555], ["O", 0.9819, 0.6457, 0.7424], ["O", 0.9768, 0.3481, 0.9214], ["Al", 0.6576, 0.6638, 0.9541], ["Nb", 0.8396, 0.3266, 0.9456], ["Nb", 0.8489, 0.5625, 0.763], ["O", 0.4305, 0.6108, 0.7825], ["Nb", 0.5691, 0.2903, 0.6787], ["O", 0.8577, 0.6927, 0.7898], ["Nb", 0.5033, 0.174, 0.572], ["Nb", 0.0852, 0.8772, 0.9001], ["O", 0.9983, 0.9588, 0.88], ["O", 0.5228, 0.9827, 0.9657], ["O", 0.2007, 0.0316, 0.9201], ["O", 0.7454, 0.1446, 0.5915], ["O", 0.6021, 0.1667, 0.6907], ["O", 0.2833, 0.612, 0.8614]]}, "structure_after_r2scan": {"lattice_angstrom": [[9.567, 5.524, 0.0], [-9.567, 5.524, 0.0], [0.0, 0.0, 53.854]], "sites_fractional": [["Ga", 0.9968, 0.4979, 0.5225], ["Ga", 0.1652, 0.8334, 0.5152], ["Ga", 0.9932, 0.9982, 0.5225], ["Ga", 0.1664, 0.3339, 0.5203], ["Ga", 0.3291, 0.6644, 0.5217], ["Ga", 0.3321, 0.1664, 0.5216], ["Ga", 0.5006, 0.5023, 0.5217], ["Ga", 0.6644, 0.8354, 0.5212], ["Ga", 0.501, 0.9992, 0.5214], ["Ga", 0.67, 0.3315, 0.5214], ["Ga", 0.8331, 0.6669, 0.5213], ["Ga", 0.8387, 0.171, 0.5191], ["N", 0.162, 0.6646, 0.509], ["N", 0.3337, 0.0004, 0.5089], ["N", 0.1639, 0.1639, 0.5102], ["N", 0.3341, 0.5011, 0.509], ["N", 0.4949, 0.8305, 0.5096], ["N", 0.5017, 0.3339, 0.5101], ["N", 0.6676, 0.6699, 0.5095], ["N", 0.8314, 0.9998, 0.5083], ["N", 0.6674, 0.165, 0.5086], ["N", 0.8325, 0.4996, 0.5095], ["N", 0.9997, 0.8363, 0.5088], ["N", 0.0038, 0.3384, 0.508], ["Ga", 0.1658, 0.6644, 0.4725], ["Ga", 0.3351, 0.0016, 0.4724], ["Ga", 0.1659, 0.166, 0.4734], ["Ga", 0.3338, 0.5003, 0.473], ["Ga", 0.4994, 0.8329, 0.4732], ["Ga", 0.5009, 0.3341, 0.4735], ["Ga", 0.6666, 0.6673, 0.4733], ["Ga", 0.833, 0.9998, 0.4727], ["Ga", 0.6669, 0.1666, 0.4728], ["Ga", 0.8334, 0.4997, 0.4733], ["Ga", 0.9984, 0.8341, 0.4724], ["Ga", 0.0008, 0.3344, 0.4725], ["N", 0.0, 0.5, 0.4609], ["N", 0.1667, 0.8333, 0.4609], ["N", 0.0, 0.0, 0.4609], ["N", 0.1667, 0.3333, 0.4609], ["N", 0.3333, 0.6667, 0.4609], ["N", 0.3333, 0.1667, 0.4609], ["N", 0.5, 0.5, 0.4609], ["N", 0.6667, 0.8333, 0.4609], ["N", 0.5, 0.0, 0.4609], ["N", 0.6667, 0.3333, 0.4609], ["N", 0.8333, 0.6667, 0.4609], ["N", 0.8333, 0.1667, 0.4609], ["Ga", 0.0, 0.5, 0.4245], ["Ga", 0.1667, 0.8333, 0.4245], ["Ga", 0.0, 0.0, 0.4245], ["Ga", 0.1667, 0.3333, 0.4245], ["Ga", 0.3333, 0.6667, 0.4245], ["Ga", 0.3333, 0.1667, 0.4245], ["Ga", 0.5, 0.5, 0.4245], ["Ga", 0.6667, 0.8333, 0.4245], ["Ga", 0.5, 0.0, 0.4245], ["Ga", 0.6667, 0.3333, 0.4245], ["Ga", 0.8333, 0.6667, 0.4245], ["Ga", 0.8333, 0.1667, 0.4245], ["N", 0.1667, 0.6667, 0.4127], ["N", 0.3333, 1.0, 0.4127], ["N", 0.1667, 0.1667, 0.4127], ["N", 0.3333, 0.5, 0.4127], ["N", 0.5, 0.8333, 0.4127], ["N", 0.5, 0.3333, 0.4127], ["N", 0.6667, 0.6667, 0.4127], ["N", 0.8333, 1.0, 0.4127], ["N", 0.6667, 0.1667, 0.4127], ["N", 0.8333, 0.5, 0.4127], ["N", 0.0, 0.8333, 0.4127], ["N", 1.0, 0.3333, 0.4127], ["Ga", 0.1667, 0.6667, 0.3763], ["Ga", 0.3333, 1.0, 0.3763], ["Ga", 0.1667, 0.1667, 0.3763], ["Ga", 0.3333, 0.5, 0.3763], ["Ga", 0.5, 0.8333, 0.3763], ["Ga", 0.5, 0.3333, 0.3763], ["Ga", 0.6667, 0.6667, 0.3763], ["Ga", 0.8333, 1.0, 0.3763], ["Ga", 0.6667, 0.1667, 0.3763], ["Ga", 0.8333, 0.5, 0.3763], ["Ga", 0.0, 0.8333, 0.3763], ["Ga", 1.0, 0.3333, 0.3763], ["N", 0.0, 0.5, 0.3644], ["N", 0.1667, 0.8333, 0.3644], ["N", 0.0, 0.0, 0.3644], ["N", 0.1667, 0.3333, 0.3644], ["N", 0.3333, 0.6667, 0.3644], ["N", 0.3333, 0.1667, 0.3644], ["N", 0.5, 0.5, 0.3644], ["N", 0.6667, 0.8333, 0.3644], ["N", 0.5, 0.0, 0.3644], ["N", 0.6667, 0.3333, 0.3644], ["N", 0.8333, 0.6667, 0.3644], ["N", 0.8333, 0.1667, 0.3644], ["Ga", 0.0, 0.5, 0.3281], ["Ga", 0.1667, 0.8333, 0.3281], ["Ga", 0.0, 0.0, 0.3281], ["Ga", 0.1667, 0.3333, 0.3281], ["Ga", 0.3333, 0.6667, 0.3281], ["Ga", 0.3333, 0.1667, 0.3281], ["Ga", 0.5, 0.5, 0.3281], ["Ga", 0.6667, 0.8333, 0.3281], ["Ga", 0.5, 0.0, 0.3281], ["Ga", 0.6667, 0.3333, 0.3281], ["Ga", 0.8333, 0.6667, 0.3281], ["Ga", 0.8333, 0.1667, 0.3281], ["N", 0.1667, 0.6667, 0.3162], ["N", 0.3333, 1.0, 0.3162], ["N", 0.1667, 0.1667, 0.3162], ["N", 0.3333, 0.5, 0.3162], ["N", 0.5, 0.8333, 0.3162], ["N", 0.5, 0.3333, 0.3162], ["N", 0.6667, 0.6667, 0.3162], ["N", 0.8333, 1.0, 0.3162], ["N", 0.6667, 0.1667, 0.3162], ["N", 0.8333, 0.5, 0.3162], ["N", 0.0, 0.8333, 0.3162], ["N", 1.0, 0.3333, 0.3162], ["H", 0.3333, 1.0, 0.2973], ["H", 0.1667, 0.1667, 0.2973], ["H", 0.3333, 0.5, 0.2973], ["H", 0.5, 0.8333, 0.2973], ["H", 0.6667, 0.6667, 0.2973], ["H", 0.6667, 0.1667, 0.2973], ["H", 0.8333, 0.5, 0.2973], ["H", 0.0, 0.8333, 0.2973], ["H", 1.0, 0.3333, 0.2973], ["Ga", 0.0013, 0.5027, 0.9994], ["Ga", 0.1634, 0.8317, 0.0012], ["Ga", 0.0066, 0.0054, 0.9989], ["Ga", 0.1718, 0.3353, 0.999], ["Ga", 0.3248, 0.6577, 0.0016], ["Ga", 0.3372, 0.1657, 0.9982], ["Ga", 0.4978, 0.5011, 0.0009], ["Ga", 0.6709, 0.8316, 0.002], ["Ga", 0.5026, 0.9969, 0.9995], ["Ga", 0.6653, 0.3301, 0.9986], ["Ga", 0.8316, 0.6646, 0.001], ["Ga", 0.8362, 0.1706, 0.0003], ["N", 0.163, 0.6667, 0.013], ["N", 0.3351, 0.9986, 0.0108], ["N", 0.1731, 0.1686, 0.0116], ["N", 0.3326, 0.4967, 0.0135], ["N", 0.4979, 0.8275, 0.0114], ["N", 0.5009, 0.3328, 0.0107], ["N", 0.6672, 0.665, 0.0133], ["N", 0.8385, 0.0043, 0.0112], ["N", 0.6667, 0.1652, 0.0119], ["N", 0.8309, 0.4964, 0.0118], ["N", 0.9971, 0.8359, 0.012], ["N", 0.0053, 0.3372, 0.0112], ["Ga", 0.1656, 0.6662, 0.0487], ["Ga", 0.3338, 0.0004, 0.0477], ["Ga", 0.1681, 0.1674, 0.0477], ["Ga", 0.3329, 0.4989, 0.0488], ["Ga", 0.4993, 0.8325, 0.0481], ["Ga", 0.5001, 0.333, 0.0475], ["Ga", 0.6667, 0.666, 0.0488], ["Ga", 0.8351, 0.0013, 0.048], ["Ga", 0.6667, 0.1669, 0.048], ["Ga", 0.8327, 0.499, 0.0479], ["Ga", 0.9991, 0.8341, 0.0482], ["Ga", 0.0017, 0.3347, 0.0477], ["N", 0.0, 0.5, 0.0601], ["N", 0.1667, 0.8333, 0.0601], ["N", 0.0, 0.0, 0.0601], ["N", 0.1667, 0.3333, 0.0601], ["N", 0.3333, 0.6667, 0.0601], ["N", 0.3333, 0.1667, 0.0601], ["N", 0.5, 0.5, 0.0601], ["N", 0.6667, 0.8333, 0.0601], ["N", 0.5, 0.0, 0.0601], ["N", 0.6667, 0.3333, 0.0601], ["N", 0.8333, 0.6667, 0.0601], ["N", 0.8333, 0.1667, 0.0601], ["Ga", 0.0, 0.5, 0.0965], ["Ga", 0.1667, 0.8333, 0.0965], ["Ga", 0.0, 0.0, 0.0965], ["Ga", 0.1667, 0.3333, 0.0965], ["Ga", 0.3333, 0.6667, 0.0965], ["Ga", 0.3333, 0.1667, 0.0965], ["Ga", 0.5, 0.5, 0.0965], ["Ga", 0.6667, 0.8333, 0.0965], ["Ga", 0.5, 0.0, 0.0965], ["Ga", 0.6667, 0.3333, 0.0965], ["Ga", 0.8333, 0.6667, 0.0965], ["Ga", 0.8333, 0.1667, 0.0965], ["N", 0.1667, 0.6667, 0.1083], ["N", 0.3333, 1.0, 0.1083], ["N", 0.1667, 0.1667, 0.1083], ["N", 0.3333, 0.5, 0.1083], ["N", 0.5, 0.8333, 0.1083], ["N", 0.5, 0.3333, 0.1083], ["N", 0.6667, 0.6667, 0.1083], ["N", 0.8333, 1.0, 0.1083], ["N", 0.6667, 0.1667, 0.1083], ["N", 0.8333, 0.5, 0.1083], ["N", 0.0, 0.8333, 0.1083], ["N", 1.0, 0.3333, 0.1083], ["Ga", 0.1667, 0.6667, 0.1447], ["Ga", 0.3333, 1.0, 0.1447], ["Ga", 0.1667, 0.1667, 0.1447], ["Ga", 0.3333, 0.5, 0.1447], ["Ga", 0.5, 0.8333, 0.1447], ["Ga", 0.5, 0.3333, 0.1447], ["Ga", 0.6667, 0.6667, 0.1447], ["Ga", 0.8333, 1.0, 0.1447], ["Ga", 0.6667, 0.1667, 0.1447], ["Ga", 0.8333, 0.5, 0.1447], ["Ga", 0.0, 0.8333, 0.1447], ["Ga", 1.0, 0.3333, 0.1447], ["N", 0.0, 0.5, 0.1566], ["N", 0.1667, 0.8333, 0.1566], ["N", 0.0, 0.0, 0.1566], ["N", 0.1667, 0.3333, 0.1566], ["N", 0.3333, 0.6667, 0.1566], ["N", 0.3333, 0.1667, 0.1566], ["N", 0.5, 0.5, 0.1566], ["N", 0.6667, 0.8333, 0.1566], ["N", 0.5, 0.0, 0.1566], ["N", 0.6667, 0.3333, 0.1566], ["N", 0.8333, 0.6667, 0.1566], ["N", 0.8333, 0.1667, 0.1566], ["Ga", 0.0, 0.5, 0.1929], ["Ga", 0.1667, 0.8333, 0.1929], ["Ga", 0.0, 0.0, 0.1929], ["Ga", 0.1667, 0.3333, 0.1929], ["Ga", 0.3333, 0.6667, 0.1929], ["Ga", 0.3333, 0.1667, 0.1929], ["Ga", 0.5, 0.5, 0.1929], ["Ga", 0.6667, 0.8333, 0.1929], ["Ga", 0.5, 0.0, 0.1929], ["Ga", 0.6667, 0.3333, 0.1929], ["Ga", 0.8333, 0.6667, 0.1929], ["Ga", 0.8333, 0.1667, 0.1929], ["N", 0.1667, 0.6667, 0.2048], ["N", 0.3333, 1.0, 0.2048], ["N", 0.1667, 0.1667, 0.2048], ["N", 0.3333, 0.5, 0.2048], ["N", 0.5, 0.8333, 0.2048], ["N", 0.5, 0.3333, 0.2048], ["N", 0.6667, 0.6667, 0.2048], ["N", 0.8333, 1.0, 0.2048], ["N", 0.6667, 0.1667, 0.2048], ["N", 0.8333, 0.5, 0.2048], ["N", 0.0, 0.8333, 0.2048], ["N", 1.0, 0.3333, 0.2048], ["H", 0.3333, 1.0, 0.2237], ["H", 0.1667, 0.1667, 0.2237], ["H", 0.3333, 0.5, 0.2237], ["H", 0.5, 0.8333, 0.2237], ["H", 0.6667, 0.6667, 0.2237], ["H", 0.6667, 0.1667, 0.2237], ["H", 0.8333, 0.5, 0.2237], ["H", 0.0, 0.8333, 0.2237], ["H", 1.0, 0.3333, 0.2237], ["O", 0.8531, 0.5063, 0.9219], ["O", 0.593, 0.0765, 0.8689], ["O", 0.2799, 0.6445, 0.5546], ["O", 0.9463, 0.9726, 0.5557], ["Nb", 0.3255, 0.5342, 0.9445], ["O", 0.8677, 0.688, 0.554], ["O", 0.8536, 0.9556, 0.5983], ["O", 0.5097, 0.3437, 0.7086], ["Nb", 0.9961, 0.2494, 0.8964], ["Nb", 0.1876, 0.485, 0.5747], ["Nb", 0.6006, 0.9667, 0.8971], ["O", 0.6895, 0.9683, 0.9259], ["O", 0.6837, 0.3666, 0.6537], ["Al", 0.5831, 0.8849, 0.951], ["Nb", 0.7741, 0.6471, 0.8211], ["O", 0.1147, 0.3132, 0.8681], ["O", 0.5273, 0.3558, 0.5868], ["O", 0.6354, 0.6002, 0.9238], ["O", 0.5257, 0.465, 0.6256], ["O", 0.3995, 0.549, 0.8322], ["O", 0.8801, 0.1893, 0.5525], ["O", 0.2488, 0.5844, 0.971], ["O", 0.5955, 0.5099, 0.8097], ["O", 0.2338, 0.5572, 0.9166], ["Nb", 0.5478, 0.3945, 0.7431], ["O", 0.4557, 0.9862, 0.9181], ["O", 0.8249, 0.1035, 0.8875], ["O", 0.6865, 0.2098, 0.9232], ["O", 0.9416, 0.8038, 0.9275], ["O", 0.1123, 0.7941, 0.9687], ["O", 0.8059, 0.6535, 0.9667], ["O", 0.0737, 0.1802, 0.9182], ["Nb", 0.85, 0.335, 0.5817], ["O", 0.1778, 0.3493, 0.5545], ["O", 0.4856, 0.1347, 0.6058], ["O", 0.4535, 0.5196, 0.8818], ["O", 0.4987, 0.5397, 0.9678], ["O", 0.6519, 0.4285, 0.8835], ["O", 0.6652, 0.5785, 0.7477], ["Nb", 0.2209, 0.6829, 0.8916], ["O", 0.8391, 0.0541, 0.8412], ["O", 0.9918, 0.475, 0.5563], ["Nb", 0.5023, 0.1435, 0.9377], ["Nb", 0.4909, 0.7114, 0.8563], ["O", 0.6763, 0.7123, 0.8451], ["O", 0.2201, 0.3321, 0.814], ["O", 0.3448, 0.3796, 0.9273], ["O", 0.694, 0.6763, 0.5938], ["O", 0.8493, 0.3295, 0.8718], ["O", 0.9065, 0.6935, 0.8825], ["O", 0.6609, 0.8721, 0.5548], ["O", 0.506, 0.5261, 0.555], ["O", 0.0536, 0.4524, 0.8272], ["O", 0.3521, 0.1574, 0.9628], ["Nb", 0.8871, 0.8061, 0.5811], ["O", 0.6853, 0.8274, 0.9677], ["O", 0.7613, 0.3847, 0.6041], ["O", 0.4343, 0.7938, 0.8881], ["Nb", 0.4058, 0.4511, 0.7975], ["O", 0.85, 0.2077, 0.9666], ["Al", 0.8945, 0.4372, 0.8172], ["Nb", 0.5179, 0.4503, 0.9044], ["O", 0.4702, 0.2509, 0.9167], ["O", 0.3421, 0.5213, 0.595], ["O", 0.426, 0.213, 0.6498], ["O", 0.6533, 0.2978, 0.964], ["O", 0.346, 0.1553, 0.5554], ["O", 0.4982, 0.0198, 0.5549], ["Nb", 0.5647, 0.3206, 0.6249], ["O", 0.9025, 0.4859, 0.787], ["O", 0.2057, 0.3304, 0.9652], ["O", 0.469, 0.7167, 0.9398], ["O", 0.1225, 0.725, 0.9211], ["O", 0.9175, 0.8434, 0.8331], ["Nb", 0.8393, 0.9019, 0.8568], ["O", 0.0617, 0.0506, 0.9654], ["O", 0.0203, 0.8107, 0.5977], ["O", 0.9521, 0.5024, 0.9656], ["Nb", 0.7607, 0.1715, 0.8517], ["O", 0.8442, 0.5396, 0.8361], ["Nb", 0.7939, 0.0215, 0.5732], ["O", 0.4148, 0.3405, 0.7692], ["Nb", 0.5191, 0.5237, 0.5899], ["O", 0.686, 0.3616, 0.7527], ["O", 0.0463, 0.5557, 0.8809], ["O", 0.6662, 0.8486, 0.8783], ["Nb", 0.1966, 0.4344, 0.8397], ["O", 0.5123, 0.8412, 0.8365], ["Nb", 0.1966, 0.1729, 0.9438], ["Nb", 0.8477, 0.5095, 0.886], ["O", 0.2022, 0.8451, 0.8814], ["O", 0.7617, 0.2618, 0.8235], ["Nb", 0.9836, 0.6823, 0.9453], ["O", 0.0268, 0.3913, 0.5968], ["O", 0.6831, 0.3039, 0.5555], ["O", 0.9624, 0.6418, 0.7415], ["O", 0.9675, 0.349, 0.9213], ["Al", 0.6608, 0.6641, 0.9544], ["Nb", 0.8322, 0.3292, 0.9456], ["Nb", 0.8359, 0.5636, 0.7634], ["O", 0.4029, 0.581, 0.7812], ["Nb", 0.5433, 0.2634, 0.6786], ["O", 0.8439, 0.6989, 0.7896], ["Nb", 0.5002, 0.1692, 0.5722], ["Nb", 0.0748, 0.8787, 0.8999], ["O", 0.9913, 0.9637, 0.8803], ["O", 0.5226, 0.9889, 0.9655], ["O", 0.1957, 0.0335, 0.9198], ["O", 0.7414, 0.1399, 0.5911], ["O", 0.5589, 0.1243, 0.6875], ["O", 0.2738, 0.6095, 0.8616]]}, "definitions": "The barrier for holes is the channel's valence edge less the insulator's, and that for electrons is the insulator's conduction edge less the channel's. By our own rule, the glass's valence edge passes over one filled level for every 20 anions, which in oxides usually puts it 0.2 to 0.7 eV under the highest, and with nitrogen can put it further. Its conduction edge passes over up to as many empty levels that are spread over fewer than ten atoms.", "run_times": ["r²SCAN and HSE06 on the channel's crystal (4 atoms): 11 s on 16 vCPUs (Intel Xeon).", "melt, quench and vibrations of the glass with PET-MAD, 6 runs (102 atoms): 1,402 to 2,180 s each on 4 vCPUs (AMD EPYC).", "r²SCAN relaxation of the glass in the DFT code, 6 runs (102 atoms): 174 to 1,583 s each on 16 vCPUs (AMD EPYC, Intel Xeon).", "levels of the glass in the DFT code, once with HSE06 and twice with dielectric-dependent PBE0, 6 runs (102 atoms): 289 to 652 s each on 16 vCPUs (AMD EPYC, Intel Xeon).", "melt and quench of the insulator on the channel with PET-MAD, 10 runs (279 atoms): 1,308 to 8,307 s each on 16 vCPUs (AMD EPYC).", "r²SCAN relaxation of the stack in the DFT code, 10 runs (369 atoms): 418 to 796 s each on 16 vCPUs (AMD EPYC, Intel Xeon)."]}